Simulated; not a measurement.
{"formula": "BiOI", "space_group": "P4/nmm", "property": "dielectric response", "method": {"name": "r²SCAN perturbation theory for the field, and r²SCAN+rVV10 finite displacements for the vibrations, at 0 K", "program": "dft", "known_error": "In our tests of r²SCAN on salts of Pb or Bi, without spin–orbit coupling, the static permittivity was typically 17% from the measured one and up to 68% (12 crystals), and no electronic permittivity under 10 was compared with a measurement."}, "notes": ["The indices and the reflectance, at normal incidence, hold well below the gap and above the vibrations, and the polarisability is by Clausius and Mossotti's relation. A single permittivity is a mean over directions, and the single index and the reflectance follow from the mean electronic permittivity. The principal indices are listed lowest first, and the birefringence is their spread.", "Tensors have x along a and y in the plane of a and b, and a Born tensor is that of the atom at its site's listed position, with a row for each direction of the field.", "The listed frequencies are harmonic, at Γ and transverse, with each degenerate set given once. Stability away from Γ wasn't calculated.", "The remaining notes are on the crystal's structure and ground state.", "The gap in r²SCAN+rVV10 is typically 20 to 30% too narrow, by our tests.", "With spin–orbit coupling a gap in r²SCAN+rVV10 is usually too narrow, so it needn't be nearer the real one than the gap without."], "values": {"static_permittivity": 54.8, "electronic_permittivity": 6.98, "ionic_permittivity": 47.8, "refractive_index": 2.64, "principal_refractive_indices": [2.339, 2.782, 2.782], "birefringence": 0.443, "reflectance_below_the_gap": 0.203, "electronic_polarisability_Å3_per_formula_unit": 11.7, "static_permittivity_tensor": [[78.0, 0, 0], [0, 78.0, 0], [0, 0, 8.43]], "electronic_permittivity_tensor": [[7.74, 0, 0], [0, 7.74, 0], [0, 0, 5.47]], "born_charges_e": [{"site": "Bi", "mean": 5.11, "tensor": [[6.0, 0, 0], [0, 6.0, 0], [0, 0, 3.33]]}, {"site": "O", "mean": -3.36, "tensor": [[-3.88, 0, 0], [0, -3.88, 0], [0, 0, -2.33]]}, {"site": "I", "mean": -1.75, "tensor": [[-2.12, 0, 0], [0, -2.12, 0], [0, 0, -1.0]]}], "infrared_active_frequencies_cm-1": [46, 96, 246, 448], "permittivity_that_each_adds": [39.8, 0.57, 7.03, 0.42], "other_optical_frequencies_cm-1": [59, 65, 90, 155, 366, 402], "highest_polar_longitudinal_frequency_cm-1": 497}, "structure": {"origin_choice": 2, "cell": {"a": 3.99, "c": 9.239}, "sites": [["Bi", "2c", 0.25, 0.25, 0.1319], ["O", "2a", 0.75, 0.25, 0], ["I", "2c", 0.25, 0.25, 0.6689]], "relaxed_in": "r²SCAN+rVV10", "starting_structure": "a measured one from the Crystallography Open Database"}, "ground_state": {"method": "r²SCAN+rVV10", "program": "dft", "energy_above_hull_meV_per_atom": 0, "magnetic_order": "none"}, "notes_on_the_results": {"notes": ["Of the 47.8 that the ions add to the mean permittivity, 39.8 comes from the vibration at 46 cm⁻¹ (kinetic energy 61% I and 38% Bi) and 7.03 from that at 246 cm⁻¹ (95% O). The polar vibrations' mean frequency, weighted by what each adds and taken over inverse squares, is 51 cm⁻¹.", "The lowest optical vibration's kinetic energy is 61% I and 38% Bi, and the highest one's 95% O.", "The structure's symmetry forbids piezoelectricity."]}, "run_times": {"this_property": ["r²SCAN+rVV10 finite-difference Γ-point phonons with their ground state (6 atoms, 100 k-points): 25 s on 16 vCPUs (Intel Xeon).", "r²SCAN DFPT permittivity and Born charges with their ground state (6 atoms, 100 k-points, further k-points of its own for the field's response): 31 s on 4 vCPUs (AMD EPYC).", "Together these used 8.7 vCPU-minutes."]}}